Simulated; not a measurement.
{"formula": "RbNpF6", "space_group": "R-3", "property": "effective masses", "method": {"name": "r²SCAN without spin–orbit coupling or phonons, as the bare bands' conductivity masses, averaged over each edge's carriers at 300 K", "program": "The DFT code and BoltzTraP2 26.3.1"}, "notes": ["A carrier's mass is the harmonic mean over directions.", "The distance to the next band is the least at one k-point, among the states within 0.1 eV of the edge.", "The masses are averaged over magnetic domains.", "A density-of-states mass is that of one band with both spins which would hold as many carriers.", "The moments are held in their order, which a real crystal may have lost at 300 K. Another order, even of nearly the same energy, can halve or double a heavy mass.", "Values are capped at 50 mₑ. A heavier mass is only rough, and the interpolation's noise can make it far too light.", "In reality an actinide's 5f bands are much changed by spin–orbit coupling and by correlation, which are left out, so the figures for any edge that is made of them are only a rough guide.", "Coordinates of k are in the reciprocal axes of the conventional cell.", "The remaining notes are on the crystal's structure and ground state.", "A partly filled 5f shell has several states in r²SCAN, and a calculation can end in one that is up to 0.1 eV per atom above the lowest, with another gap and another ranking of the magnetic orders.", "The ground state's moments on neptunium are the spins alone, without the orbital moments that spin–orbit coupling brings. The real moments on neptunium, and their order, may be quite different, or they may vanish.", "r²SCAN puts the filled 5f levels of neptunium too high and the empty ones too low, so the real gap may be much wider than r²SCAN's, as it was by 1.5 to 2 eV in our tests of three dioxides.", "With spin–orbit coupling a gap in r²SCAN is usually too narrow, so it needn't be nearer the real one than the gap without.", "r²SCAN can choose the wrong magnetic order, or give one to a crystal that really has none."], "caution": "Some of these results are doubtful; see the notes after them.", "structure": {"cell": {"a": 7.746, "c": 7.938}, "sites": [["Rb", "3a", 0, 0, 0], ["Np", "3b", 0, 0, 0.5], ["F", "18f", 0.0512, 0.2342, 0.6571]], "relaxed_in": "r²SCAN", "starting_structure": "a calculated one from the Alexandria database"}, "values": {"electron_mass_mₑ": "over 50", "electron_masses_by_direction_mₑ": {"in the ab plane": "over 50", "along c": "over 50"}, "electron_density_of_states_mass_mₑ": 37, "effective_density_of_conduction_states_at_300_K_per_cm3": 5.6e+21, "conduction_bottom_at": "zone-boundary point k = (0.5, 0, 0.5)", "distance_to_the_next_conduction_band_of_its_spin_eV": 0.0, "distance_to_the_conduction_bottom_of_the_other_spin_eV": 0.47, "hole_mass_mₑ": "over 50", "hole_masses_by_direction_mₑ": {"in the ab plane": "over 50", "along c": "over 50"}, "hole_density_of_states_mass_mₑ": 27, "effective_density_of_valence_states_at_300_K_per_cm3": 3.4e+21, "valence_top_at": "zone-boundary point k = (0.5, 0.5, 0)", "distance_to_the_next_valence_band_of_its_spin_eV": 0.49, "distance_to_the_valence_top_of_the_other_spin_eV": 2.66}, "ground_state": {"method": "r²SCAN", "program": "dft", "energy_above_hull_meV_per_atom": 0, "magnetic_order": "ferromagnetic", "kind_of_order_is_decided_in_this_method": false}, "notes_on_the_results": {"notes": ["Electrons, whose edge lies at the zone-boundary point k = (0.5, 0, 0.5): 220 mₑ in the ab plane and 290 along c, with a harmonic mean of 240. Their density-of-states mass, that of one band with both spins which would hold as many carriers as all their valleys do, is 37.0 mₑ. At the edge's own wavevector, the next band of its spin lies 0.01 eV higher. Among the states within 0.1 eV of the edge, that vertical distance falls to zero. The other spin's edge lies about 0.47 eV higher.", "The valence band comes within 0.02 eV of its top at the zone-boundary point k = (0.5, 0, 0.5) too.", "Holes, whose edge lies at the zone-boundary point k = (0.5, 0.5, 0): 120 mₑ in the ab plane and 170 along c, with a harmonic mean of 140. Their band comes within 0.02 eV of that edge at the zone-boundary point k = (0.5, 0, 0.5), where the gap counts as direct. Their density-of-states mass, that of one band with both spins which would hold as many carriers as all their valleys do, is 26.6 mₑ. At the edge's own wavevector, the next band of its spin lies 0.51 eV lower. Among the states within 0.1 eV of the edge, that vertical distance falls to about 0.49 eV. The other spin's edge lies about 2.66 eV lower.", "The gap of these bands, 1.29 eV, is well under HSE06's, 3.52, so their edges may be other states than the real ones, or have other shapes.", "The remaining notes are on the crystal's structure and ground state.", "Learned potentials relaxed some other structures of this formula and put them higher, and DFT didn't calculate them, so one may still be lower.", "The magnetic order is undecided, since the lowest states are too close to rank with confidence.", "A distortion to a lower symmetry strains the crystal by up to 2.5% and shifts atoms by up to 0.05 Å, which is averaged out in the structure that is given."], "on_the_method": {"known_error": "We have no test on magnets or on bands as narrow as its electrons' and holes', whose masses depend strongly on the functional, and whose real carriers often hop as small polarons."}}, "run_times": {"this_property": ["r²SCAN single point with band energies, 4 runs (8 atoms, 320 k-points, spin-polarised): from 39 s (bands at 320 k-points) to 43 s (bands at 202 k-points) on 16 vCPUs (AMD EPYC), summing to 2.7 min.", "BoltzTraP2, band interpolation and Boltzmann transport (8 atoms, 6 bands, 202 irreducible k-points): 5 s on 4 vCPUs (AMD EPYC).", "Together these used 44 vCPU-minutes."]}}